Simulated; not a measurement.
{"series": "Guests as interstitials at the Σ5 (210)[001] symmetric tilt boundary of NiAl (CsCl type)", "what_changes": "the guest", "about": "These values are gathered from the members' own records, and the series may have further members that aren't given here. A pair of members is compared in the methods that have both. The methods disagree on it if two put it in opposite orders, each by more than any stated margin, and it's otherwise too close to tell if one is within that margin. Signs are counted likewise. A percentage is null where the mean size is within the margin. Agreement between methods doesn't show that they're right.", "quantities": [{"quantity": "segregation energy, in eV: the guest's lowest form at the boundary less its lowest in the bulk, so negative where it's bound", "methods_and_checks": ["r²SCAN relaxations, from a learned potential's search, with the other methods as single points on those structures, scaled to their own lattices. They're at 0 K, with one guest in a small periodic cell. A guest is kept to its named sort of site, in the bulk too, though it may prefer another. In our tests on 6 cases in conducting compounds, twice the area moved the lowest segregation energy by 0.03 eV on average (3% of the mean size, and at most 0.05 eV), and the change in the work of separation by 0.02 eV on average (2% of the mean size, and at most 0.03 eV). Harder searches on other potentials found a form over 0.05 eV lower, in the bulk or at the boundary, in 1 of 20 random cases, and on the faces in 1 of 20. The wider cells were of NiAl, RuAl and TiN, the searches were in those, ZrN and TaN, and neither had a silicide or an antisite. An added guest in a conducting compound has many forms. Too few measurements could be compared to pass or fail our segregation energies in conducting compounds. Against the only one, a loosely measured free energy in NiAl, r²SCAN bound the guest too strongly, by 438% of the measured size."], "members": [{"member": "H as an interstitial", "r²SCAN": -0.69, "PBEsol": -0.66, "RPBE": -0.62}, {"member": "B as an interstitial", "r²SCAN": -3.28, "PBEsol": -3.13, "RPBE": -2.82}, {"member": "C as an interstitial", "r²SCAN": -1.97, "PBEsol": -1.86, "RPBE": -1.57}, {"member": "N as an interstitial", "r²SCAN": -1.76, "PBEsol": -1.58, "RPBE": -1.63}, {"member": "O as an interstitial", "r²SCAN": -2.22, "PBEsol": -2.08, "RPBE": -2.01}, {"member": "F as an interstitial", "r²SCAN": -2.04, "PBEsol": -2.04, "RPBE": -1.9}], "agreement": {"margin": 0.05, "all methods": {"on_each_member's_sign": {"agree": 6, "disagree": 0}, "on_each_pair's_order": {"agree": 13, "disagree": 1, "too_close_to_tell": 1}}, "PBEsol against r²SCAN": {"on_each_member's_sign": {"agree": 6, "disagree": 0}, "on_each_pair's_order": {"agree": 14, "disagree": 0, "too_close_to_tell": 1}, "mean_difference": 0.102, "mean_absolute_difference_as_percent_of_the_mean_size": 5.1, "mean_absolute_difference_in_changes_between_members_as_percent_of_their_mean_size": 9.0}, "RPBE against r²SCAN": {"on_each_member's_sign": {"agree": 6, "disagree": 0}, "on_each_pair's_order": {"agree": 14, "disagree": 1}, "mean_difference": 0.235, "mean_absolute_difference_as_percent_of_the_mean_size": 11.8, "mean_absolute_difference_in_changes_between_members_as_percent_of_their_mean_size": 19.7}}}, {"quantity": "change in the ideal work of separation, in eV for each guest, when the boundary is parted into two free faces, with the guest in its lowest form on or just under either face", "methods_and_checks": ["r²SCAN relaxations, from a learned potential's search, with the other methods as single points on those structures, scaled to their own lattices. They're at 0 K, with one guest in a small periodic cell. A guest is kept to its named sort of site, in the bulk too, though it may prefer another. In our tests on 6 cases in conducting compounds, twice the area moved the lowest segregation energy by 0.03 eV on average (3% of the mean size, and at most 0.05 eV), and the change in the work of separation by 0.02 eV on average (2% of the mean size, and at most 0.03 eV). Harder searches on other potentials found a form over 0.05 eV lower, in the bulk or at the boundary, in 1 of 20 random cases, and on the faces in 1 of 20. The wider cells were of NiAl, RuAl and TiN, the searches were in those, ZrN and TaN, and neither had a silicide or an antisite. An added guest in a conducting compound has many forms. Too few measurements could be compared to pass or fail our changes to cohesion in conducting compounds. r²SCAN had the right sign for 0 of 2 guests that mechanical tests find to strengthen NiAl's boundaries, or for 2 of 2 with the guest left where the cut finds it. No other compound was checked."], "members": [{"member": "H as an interstitial", "note": "In r²SCAN, on the faces, the cell without the guest is magnetic, which may be an artefact.", "r²SCAN": -0.76, "PBEsol": -0.67, "RPBE": -0.69}, {"member": "B as an interstitial", "note": "In r²SCAN, on the faces, the cell without the guest is magnetic, which may be an artefact.", "r²SCAN": -0.18, "PBEsol": -0.18, "RPBE": -0.08}, {"member": "C as an interstitial", "note": "In r²SCAN, on the faces, the cell without the guest is magnetic, which may be an artefact.", "r²SCAN": -0.68, "PBEsol": -0.68, "RPBE": -0.67}, {"member": "N as an interstitial", "note": "In r²SCAN, on the faces, the cell without the guest is magnetic, which may be an artefact.", "r²SCAN": -0.58, "PBEsol": -0.64, "RPBE": -0.54}, {"member": "O as an interstitial", "note": "In r²SCAN, on the faces, the cell without the guest is magnetic, which may be an artefact.", "r²SCAN": -1.25, "PBEsol": -1.19, "RPBE": -1.36}, {"member": "F as an interstitial", "r²SCAN": -2.87, "PBEsol": -2.73, "RPBE": -2.88}], "agreement": {"margin": 0.05, "all methods": {"on_each_member's_sign": {"agree": 6, "disagree": 0}, "on_each_pair's_order": {"agree": 12, "disagree": 0, "too_close_to_tell": 3}}, "PBEsol against r²SCAN": {"on_each_member's_sign": {"agree": 6, "disagree": 0}, "on_each_pair's_order": {"agree": 12, "disagree": 0, "too_close_to_tell": 3}, "mean_difference": 0.0383, "mean_absolute_difference_as_percent_of_the_mean_size": 5.5, "mean_absolute_difference_in_changes_between_members_as_percent_of_their_mean_size": 8.6}, "RPBE against r²SCAN": {"on_each_member's_sign": {"agree": 6, "disagree": 0}, "on_each_pair's_order": {"agree": 14, "disagree": 0, "too_close_to_tell": 1}, "mean_difference": 0.0167, "mean_absolute_difference_as_percent_of_the_mean_size": 5.4, "mean_absolute_difference_in_changes_between_members_as_percent_of_their_mean_size": 8.5}}}]}